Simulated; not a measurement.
{"formula": "C13H11ClF2N2O3", "space_group": "P-1", "property": "effective masses", "method": {"name": "r²SCAN+rVV10 without spin–orbit coupling or phonons, as the bare bands' conductivity masses, averaged over each edge's carriers at 300 K", "program": "The DFT code and BoltzTraP2 26.3.1"}, "notes": ["A carrier's mass is the harmonic mean over directions.", "The distance to the next band is the least at one k-point, among the states within 0.1 eV of the edge.", "Values are capped at 50 mₑ. A heavier mass is only rough, and the interpolation's noise can make it far too light.", "Coordinates of k are in the reciprocal axes of the conventional cell.", "The remaining notes are on the crystal's structure and ground state.", "In a crystal of molecules, the gap in r²SCAN+rVV10 was typically 35 to 45% narrower than by G₀W₀ in our tests."], "structure": {"cell": {"a": 6.046, "b": 8.402, "c": 13.112, "alpha": 91.31, "beta": 99.81, "gamma": 105.03}, "sites": [["C", "2i", 0.0194, 0.2701, 0.0664], ["C", "2i", 0.0417, 0.2409, 0.5486], ["C", "2i", 0.0538, 0.4703, 0.8276], ["C", "2i", 0.1524, 0.4818, 0.1909], ["C", "2i", 0.1164, 0.3257, 0.4554], ["C", "2i", 0.1954, 0.6939, 0.9593], ["C", "2i", 0.2309, 0.5607, 0.9043], ["C", "2i", 0.3103, 0.0978, 0.854], ["C", "2i", 0.377, 0.7915, 0.0397], ["C", "2i", 0.3854, 0.2019, 0.3948], ["C", "2i", 0.4129, 0.0603, 0.3256], ["C", "2i", 0.4679, 0.0157, 0.8369], ["C", "2i", 0.4664, 0.8784, 0.7645], ["H", "2i", -0.0254, 0.3646, 0.4091], ["H", "2i", 0.0569, 0.1692, 0.0257], ["H", "2i", 0.1062, 0.8665, 0.4754], ["H", "2i", -0.015, 0.3255, 0.5961], ["H", "2i", 0.0737, 0.3656, 0.784], ["H", "2i", 0.1318, 0.0753, 0.8151], ["H", "2i", 0.1834, 0.2021, 0.5953], ["H", "2i", 0.27, 0.4299, 0.4752], ["H", "2i", 0.2871, 0.8112, 0.7318], ["H", "2i", 0.3949, 0.5287, 0.9212], ["H", "2i", 0.4459, 0.2081, 0.1958], ["O", "2i", 0.1658, 0.2052, 0.3858], ["O", "2i", 0.3294, 0.914, 0.0946], ["O", "2i", 0.4461, 0.705, 0.5522], ["N", "2i", 0.1903, 0.3565, 0.1404], ["N", "2i", 0.4108, 0.22, 0.9325], ["Cl", "2i", 0.3802, 0.5917, 0.2862], ["F", "2i", 0.2019, 0.9515, 0.2889], ["F", "2i", 0.4597, 0.025, 0.6125]], "relaxed_in": "r²SCAN+rVV10", "starting_structure": "a measured one from the Crystallography Open Database"}, "values": {"electron_mass_mₑ": 3.0, "electron_masses_by_direction_mₑ": {"along [110]": 1.1, "at 19° from [1−10]": 27, "normal to the ab plane": "over 50"}, "electron_density_of_states_mass_mₑ": 7.0, "effective_density_of_conduction_states_at_300_K_per_cm3": 4.6e+20, "conduction_bottom_at": "near k = (−0.28, 0.25, 0.5)", "distance_to_the_next_conduction_band_eV": 0.37, "hole_mass_mₑ": 9.4, "hole_masses_by_direction_mₑ": {"along [110]": 3.3, "at 18° from [1−10]": "over 50", "normal to the ab plane": "over 50"}, "hole_density_of_states_mass_mₑ": 9.0, "effective_density_of_valence_states_at_300_K_per_cm3": 6.8e+20, "valence_top_at": "zone-boundary point k = (0.5, −0.5, 0)", "distance_to_the_next_valence_band_eV": 0.16}, "ground_state": {"method": "r²SCAN+rVV10", "program": "dft", "energy_above_hull_meV_per_atom": 314, "magnetic_order": "none"}, "notes_on_the_results": {"notes": ["Electrons, whose edge lies at a point near k = (−0.28, 0.25, 0.5): 1.05 mₑ along [110], 26.9 at 19° from [1−10] and 1900 normal to the ab plane, with a harmonic mean of 3.04. Their density-of-states mass, with all bands and valleys, is 6.98 mₑ. At the edge's own wavevector, the next band lies 0.61 eV higher. Among the states within 0.1 eV of the edge, that vertical distance falls to about 0.37 eV.", "Holes, whose edge lies at the zone-boundary point k = (0.5, −0.5, 0): 3.30 mₑ along [110], 69 at 18° from [1−10] and 670 normal to the ab plane, with a harmonic mean of 9.40. Their density-of-states mass, with all bands and valleys, is 9.00 mₑ. At the edge's own wavevector, the next band lies 0.37 eV lower. Among the states within 0.1 eV of the edge, that vertical distance falls to about 0.16 eV.", "The remaining notes are on the crystal's structure and ground state.", "Its volume ends 10% smaller and its cell's c ends 7% shorter than in the measured structure from which it began. The calculation leaves out thermal and zero-point expansion."], "on_the_method": {"known_error": "We have no test on crystals of molecules or on bands as narrow as its electrons' and holes', whose masses depend strongly on the functional, and whose real carriers often hop as small polarons."}}, "run_times": {"this_property": ["r²SCAN+rVV10 single point with band energies, 6 runs (64 atoms, 18 k-points): from 11 s (bands at 1 k-point) to 1.8 min (bands at 320 k-points) on 16 vCPUs, summing to 6.2 min.", "BoltzTraP2, band interpolation and Boltzmann transport (64 atoms, 4 bands, 561 irreducible k-points): 5 s on 4 vCPUs (AMD EPYC).", "Together these used 1.7 vCPU-hours."]}}